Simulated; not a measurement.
{"material": "P6₃/mmc La(0001) on Pm-3n Nb₃Pt(111)", "family": "joints between two conductors", "design": {"substrate": "Nb3Pt", "film": "La", "fit": 1}, "method": "One abrupt interface between two stoichiometric slabs in vacuum, at 0 K, with the film strained to the substrate. Indices are on the axes of each space group's standard setting. Each crystal was relaxed beforehand in r²SCAN+rVV10 in VASP. The learned potential PET-MAD ranked its faces and endings, and with D3 chose the arrangement, and but for magnetic metals and some other magnets set the film's thinning and inner displacements and each slab's far face, which DFT holds as they are. r²SCAN+rVV10 in our DFT code (PAW, 480 eV, dipole correction) relaxed up to 6 Å on each side of the interface, and the same atoms of each slab alone, for up to three pairs of endings. The values are those of the pair with the highest work of separation less the cost of its two cuts, which is the potential's less what the bare slabs gain in DFT.", "check_against_measurements": {"summary": "The works were compared with published values for 30 pairs. The 6 pairs of solid elements, whose values rest on estimated surface energies, were 0.27 J/m² off (root mean square), but the 24 of a metal on a carbide, nitride or boride, mostly measured as liquid drops and then raised by 28% (the median by which the solid metals' calculated surface energies exceed their liquids' measured surface tensions), were 1.3 J/m² too high on average, and their differences hardly beat predicting none (1.15 against 1.26 J/m²). The work functions of 41 faces, nearly all of elements, were 0.31 eV off, and 0.11 eV too low on average. Works between other compounds, and the distance, are unchecked. About a fifth of the library was added after this comparison: most of its magnets, ordered alloys and semimetals, every crystal of over 24 atoms, and those with Pr, Nd or a noble gas.", "properties": {"work of separation": {"bar": "missed, with an error in a change of 1.18 J/m², against a bar of 0.45 and 1.44 for predicting no change", "least_change_taken_as_resolved": "1.45 J/m²"}, "contact potential": {"bar": "missed, with an error in a change of 0.41 eV, against a bar of 0.30 and 0.82 for predicting no change", "least_change_taken_as_resolved": "0.45 eV"}}}, "warnings": ["Nothing tests how far the two crystals would react in time, or whether this interface could be grown. Other faces, endings or oxygen contents can give very different values."], "caution": "Some of these results are doubtful; see the notes after them.", "substrate": {"formula": "Nb3Pt", "space_group": "Pm-3n", "lattice_lengths_A": [5.159, 5.159, 5.159], "face": "(111)", "cells_in_the_ending": 1, "outer_planes_before_relaxing": "Pt, Nb₃ at 0.7 Å, Pt at 1.5 Å, Nb₃ at 2.2 Å", "on_the_relaxed_bare_face": "each element's outermost atom lies at a depth of 0.0 Å for Pt and 0.5 Å for Nb", "bare_work_function_eV": 4.01}, "film": {"formula": "La", "space_group": "P6_3/mmc", "lattice_lengths_A": [3.75, 3.75, 11.956], "face": "(0001)", "cells_in_the_ending": 1, "outer_planes_before_relaxing": "La, La at 3.0 Å", "note": "The lattice lengths are the unstrained crystal's, and the bare levels the strained film's.", "bare_work_function_eV": 3.48}, "fit": "4 cells of La(0001) on 1 of Nb₃Pt(111), with [1-210] along [10-1], in 46.1 Å² and 48 atoms; the film is strained by −2.7% and −2.7% in the plane and +3.9% along its normal", "values": {"work_of_separation_J_per_m2": 3.28, "shortest_distance_across_A": 2.88, "contact_potential_eV": -0.53}, "standard_errors": {}, "definitions": {"work_of_separation_J_per_m2": "The energy to part the interface into two relaxed slabs, with the film still strained.", "shortest_distance_across_A": "The shortest distance between an atom of the substrate and one of the film.", "contact_potential_eV": "The film's work function less the substrate's, on the bare faces that join."}, "search": ["the learned potential PET-MAD, with D3's dispersion, relaxed 32 placings of 2 pairs of endings, and has a work of separation of 3.42 J/m² for this one", "Nb₃Pt ends, before relaxing and in one cell of its face, in Pt, Nb₃ at 0.7 Å, Pt at 1.5 Å, Nb₃ at 2.2 Å", "La ends, before relaxing and in one cell of its face, in La, La at 3.0 Å"], "other_endings": ["in the same DFT with Nb₃Pt ending in Nb₃, Pt at 0.7 Å, Nb₃ at 1.5 Å, Pt at 2.2 Å, which ranks 0.26 J/m² behind: contact potential −0.43 eV and work of separation 3.00 J/m², with a bare work function of 3.91 eV for Nb₃Pt and La–Nb nearest across (its joined cell's furthest atom, of La, moved 0.65 Å; less sure, for a rearranged bare slab)"], "bonding": "shortest distance across 2.88 Å (La–Pt, the film's atom first); contacts within 1.17 times their covalent radii and 0.7 Å of both atoms' shortest: La–Pt 13.0 per nm² at 2.88–3.45 Å, La–Nb 19.5 per nm² at 3.23–3.41 Å", "structure": {"cell_A": [[7.296, 0.0, 0.0], [-3.648, 6.319, 0.0], [0.0, 0.0, 34.56]], "symbols": "Nb Nb Nb Pt Nb Nb Nb Pt Nb Nb Nb Pt Nb Nb Nb Pt Nb Nb Nb Pt Nb Nb Nb Pt Nb Nb Nb Pt Nb Nb Nb Pt La La La La La La La La La La La La La La La La", "substrate_atoms": 32, "positions_from_the_learned_potential_A": [[3.01, 4.71, 6.64], [1.71, 0.26, 6.64], [6.22, 1.36, 6.64], [3.64, 2.11, 7.25], [0.98, 5.72, 7.88], [-1.8, 4.31, 7.89], [0.81, 2.62, 7.88], [0.0, 0.0, 8.88], [2.76, 0.49, 9.39], [5.48, 2.15, 9.39], [2.69, 3.68, 9.39], [-0.0, 4.21, 10.17], [0.93, 1.61, 10.91], [5.44, 0.0, 10.91], [4.57, 4.71, 10.92], [3.65, 2.11, 11.63], [-0.91, 2.6, 12.36], [1.84, 4.22, 12.37], [-0.93, 5.81, 12.36], [3.65, 6.32, 13.1], [4.54, 3.65, 13.89], [1.86, 2.1, 13.89], [4.55, 0.57, 13.9], [0.0, 4.21, 14.49], [2.7, 4.73, 15.32], [-1.79, 6.29, 15.31], [-0.9, 1.61, 15.33], [3.65, 2.11, 16.24], [0.78, 5.77, 16.71], [-1.76, 4.11, 16.73], [0.95, 2.76, 16.72], [-3.63, 6.31, 17.31], [1.26, 2.8, 27.92], [-0.57, 1.75, 25.01], [0.29, 0.08, 21.69], [5.53, 1.58, 18.9], [3.08, 5.96, 27.92], [1.26, 4.91, 25.01], [1.96, 2.95, 22.26], [-0.06, 4.23, 19.45], [4.9, 2.8, 27.92], [3.08, 1.75, 25.01], [0.5, 6.26, 22.19], [2.3, 0.8, 18.87], [-0.57, 5.96, 27.92], [-2.39, 4.91, 25.01], [-1.76, 3.27, 22.33], [3.12, 4.05, 18.95]], "relaxed_positions_A": [[3.01, 4.71, 6.64], [1.71, 0.26, 6.64], [6.22, 1.36, 6.64], [3.64, 2.11, 7.25], [0.98, 5.72, 7.88], [-1.8, 4.31, 7.89], [0.81, 2.62, 7.88], [0.0, 0.0, 8.88], [2.76, 0.49, 9.39], [5.48, 2.15, 9.39], [2.69, 3.68, 9.39], [-0.0, 4.21, 10.17], [0.93, 1.61, 10.91], [5.44, 0.0, 10.91], [4.57, 4.71, 10.92], [3.65, 2.11, 11.63], [-0.92, 2.61, 12.38], [1.85, 4.22, 12.39], [-0.93, 5.81, 12.38], [3.65, 6.32, 13.12], [4.54, 3.67, 13.91], [1.84, 2.1, 13.91], [4.56, 0.55, 13.91], [-0.0, 4.21, 14.51], [2.7, 4.7, 15.35], [-1.78, 6.3, 15.35], [-0.92, 1.63, 15.35], [3.64, 2.11, 16.25], [0.78, 5.75, 16.77], [-1.73, 4.12, 16.78], [0.94, 2.77, 16.79], [-3.64, 6.32, 17.28], [0.1, 2.22, 28.31], [-1.72, 1.16, 25.4], [0.13, 0.15, 22.33], [5.61, 1.56, 19.02], [1.93, 5.38, 28.31], [0.1, 4.32, 25.4], [1.88, 3.17, 22.46], [-0.0, 4.21, 19.53], [3.75, 2.22, 28.31], [1.93, 1.16, 25.4], [0.21, 6.41, 22.46], [2.22, 0.69, 19.0], [-1.72, 5.38, 28.31], [-3.54, 4.32, 25.4], [-1.84, 3.34, 22.45], [3.14, 4.09, 19.03]], "largest_force_eV_per_A": 0.064}, "notes_on_the_results": {"warnings": ["Alone, the slab of La has rearranged, moving an atom of La by 2.1 Å. Its bare levels are that slab's, and the work is measured against it."]}, "run_times": ["structure search with the learned potential PET-MAD and D3 (48 atoms): 155 s on 16 vCPUs (AMD EPYC).", "r²SCAN+rVV10 relaxation of a slab in our DFT code, 3 runs (16 to 48 atoms): 357 to 2,611 s each on 16 vCPUs (AMD EPYC).", "r²SCAN+rVV10 single point of a slab in our DFT code, 2 runs (16 to 48 atoms): 82 to 374 s each on 16 vCPUs (AMD EPYC).", "r²SCAN+rVV10 relaxation of a slab in our DFT code, 3 runs (32 to 48 atoms): 84 to 863 s each on 16 vCPUs (AMD EPYC, Intel Xeon).", "r²SCAN+rVV10 single point of a slab in our DFT code, 3 runs (32 to 48 atoms): 35 to 115 s each on 16 vCPUs (AMD EPYC)."]}